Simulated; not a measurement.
{"formula": "HfZr5Co6", "space_group": "Immm", "property": "magnetocrystalline anisotropy and orbital moments", "method": {"name": "r²SCAN with spin–orbit coupling, in the projected form, by second variation, summed by tetrahedra, without the spins' canting", "program": "dft", "known_error": "On 20 ferromagnetic metals in our tests, given their measured structures and orders, it had the measured easy direction for 16 and the anisotropy constant within a factor of two for 10, but another order can reverse its sign. r²SCAN has no unique form for spins that can tilt. On 60 random magnets with small cells, in the DFT code but with smearing, older PAW data and coarser k-meshes, the spin–orbit part in its multicollinear form, which we trust less, differed from the projected form's by a median of 21%, and had the other sign for 6."}, "notes": ["With so heavy an element, second variation can be a third off a self-consistent result.", "The anisotropy is for 0 K, and includes the dipolar energy. We haven't tested the orbital moments against measurements.", "An element's sites are numbered as they come in the structure.", "The remaining notes are on the crystal's structure and ground state.", "r²SCAN puts the magnetic metals Cr, Fe and Co too low in energy beside many of their compounds, so one that has been made can seem unstable, most of all where that element is among its competing phases.", "r²SCAN can give a metal moments that are too large, or that the real one lacks, and can choose the wrong order."], "caution": "Some of these results are doubtful; see the notes after them.", "values": {"anisotropy_constant_MJ_per_m3": 0.063, "anisotropy_energy_meV_per_magnetic_atom": 0.013, "easy_axis": "c", "hard_axis": "a", "direction_is_clear_of_the_k_point_error": false, "spin_magnetisation_T": 0.34, "orbital_moments_μB": {"spins along c": {"Zr1": -0.027, "Zr2": -0.004, "Zr3": -0.019, "Co1": 0.061, "Co2": 0.053}, "spins along b": {"Zr1": -0.017, "Zr2": -0.004, "Zr3": -0.025, "Co1": 0.056, "Co2": 0.055}}}, "structure": {"cell": {"a": 4.529, "b": 6.403, "c": 13.591}, "sites": [["Hf", "2a", 0, 0, 0], ["Zr", "2d", 0.5, 0, 0.5], ["Zr", "4i", 0, 0, 0.3331], ["Zr", "4j", 0.5, 0, 0.166], ["Co", "4h", 0, 0.2524, 0.5], ["Co", "8l", 0, 0.2487, 0.1657]], "relaxed_in": "r²SCAN", "starting_structure": "a calculated one from the Alexandria database"}, "ground_state": {"method": "r²SCAN", "program": "dft", "energy_above_hull_meV_per_atom": 1, "magnetic_order": "ferromagnetic"}, "notes_on_the_results": {"notes": ["Spin–orbit coupling is added to the collinear state by second variation. In r²SCAN the spin moments within atomic spheres are Hf −0.21, Zr1 −0.21, Zr2 −0.22, Zr3 −0.21, Co1 1.49, Co2 1.49 μB.", "The easiest direction comes out as c. Spins along b cost 0.0129 meV per magnetic atom more, and along a, the hardest, 0.0376. The barrier between the first two is K = 0.063 MJ/m³, to within about 0.121 from the k-points and how they are summed. K is too near its error, so which direction is easier isn't settled.", "In meV per magnetic atom, the energy along b less that along c is made of +0.0100 from spin–orbit coupling in second variation with smearing, +0.0029 from removing the smearing and +0.0000 from the dipolar fields between the atoms (without a sample's shape). Half the change in each element's spin–orbit energy is Hf +0.0112, Zr −0.0001, Co −0.0022. That splits what two elements cause together equally between them, and would add up to the first part if second order were exact.", "Orbital moments are means over a site's atoms, projected on orthogonalised (Löwdin) atomic orbitals, in second variation, and positive where parallel to the atom's spin.", "The anisotropy field 2|K|/M would be 0.46 T and the hardness 0.82, but no field, magnetic hardness or energy product is given as a value, since K's sign isn't settled.", "The dipolar part is summed over the spin density of the run without spin–orbit coupling. It leaves out each atom's field on itself, taking an atom to be all the points that lie nearest to it.", "In its projected form, r²SCAN sees the spin density only along the direction that is being tested, so a tilt of the spins away from that direction has no exchange field. Symmetry lets the spins cant when they lie along some of these directions. The projected form leaves out the energy of that canting, which can exceed the whole anisotropy, and reverse its sign.", "The finest k-mesh has 6,561 points. The directions' energies are summed on it by tetrahedra, which have no smearing but converge more slowly with the k-mesh. The density, the spin and orbital moments and the elements' shares have a Gaussian smearing of 0.1 eV. The PAW data and the cutoff, of 561 eV, are the defaults of the DFT code."]}, "run_times": {"this_property": ["r²SCAN single point (12 atoms, 243 k-points, spin-polarised): 40 s on 8 vCPUs (Intel Xeon).", "NumPy and SciPy, dipolar sum over the spin density: 7 s on 8 vCPUs (Intel Xeon).", "r²SCAN single point with force-theorem magnetic anisotropy, continued from the converged state, 2 runs (12 atoms, 243 k-points, spin-polarised): 7.7 min (1,944-point k-mesh for the non-self-consistent bands) and 17 min (6,561-point k-mesh for the non-self-consistent bands) on 8 vCPUs (Intel Xeon).", "Together these used 3.4 vCPU-hours."]}}